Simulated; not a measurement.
{"formula": "BaSb2Te4", "space_group": "Cmcm", "property": "orbital make-up of the electronic states", "method": {"name": "r²SCAN+rVV10, with Löwdin's projections of the states", "program": "our DFT code", "known_error": "In our tests on 61 crystals, our DFT code and VASP agreed within 0.05 eV on a centre and 1 point on a share nine times in ten, but another choice of orbitals often changes a share by 10 to 60% of itself, and typically moves a centre by 0.1 eV, or by 0.3 for an early metal's d and 0.7 for a metal's p."}, "notes": ["Our DFT code projects the states on free atoms' orbitals, made orthogonal by Löwdin's method, and our own script averages over energy, so counts and shares are approximate.", "A shell's centre is the mean energy of the middle 80% of its filled states, over all its element's atoms, and its marks are the means around their 10% and 90% points. Its count includes its share of the bonds, so a formally empty shell has one too.", "Energies are from the valence-band top, and states are counted down to −17 eV. A shell may have gaps between its marks, so its centre is a mean and needn't be a level. Weight in a distant band can pull a mark far out, and the centre too.", "The shares of the highest filled and the lowest empty state are means over any states that are degenerate with them. Those within 0.3 eV can differ, since a flatter band nearby can outweigh that state.", "The rest of the states lies in shells that aren't named, such as most elements' outer s, or in no orbital, as between the atoms. Most metals' empty p shells aren't projected on, so their neighbours' counts and shares take in part of that weight.", "The empty d shell of Ba is projected on for the shares, and not for the counts.", "The d shell of Ba is wide enough to take in part of the neighbours' states, so its weight in the filled states can be too high.", "These states are calculated without spin–orbit coupling, which would split Ba 5p, Sb 5p and Te 5p, and could mix or swap the make-up of the band edges.", "The remaining notes are on the crystal's structure and ground state.", "Without spin–orbit coupling, a narrow gap in r²SCAN+rVV10 of a compound of Sb, Te, Hg or Tl can be too wide as well as too narrow.", "With spin–orbit coupling a gap in r²SCAN+rVV10 is usually too narrow, so it needn't be nearer the real one than the gap without."], "structure": {"cell": {"a": 4.469, "b": 14.437, "c": 15.319}, "sites": [["Ba", "4c", 0, 0.108, 0.25], ["Sb", "8f", 0, 0.3651, 0.0664], ["Te", "4a", 0, 0, 0], ["Te", "4c", 0, 0.4335, 0.25], ["Te", "8f", 0, 0.2694, 0.6117]], "relaxed_in": "r²SCAN+rVV10", "starting_structure": "a calculated one from the Alexandria database"}, "values": {"filled_shells": {"Ba 5p": {"electrons_per_atom": 6.0, "centre_eV": -13.45, "lower_mark_eV": -13.6, "upper_mark_eV": -12.9}, "Sb 5s": {"electrons_per_atom": 1.9, "centre_eV": -8.86, "lower_mark_eV": -12.1, "upper_mark_eV": -1.8}, "Sb 5p": {"electrons_per_atom": 2.7, "centre_eV": null, "lower_mark_eV": null, "upper_mark_eV": -2.1}, "Te 5s": {"electrons_per_atom": 1.9, "centre_eV": -10.75, "lower_mark_eV": -12.3, "upper_mark_eV": -7.5}, "Te 5p": {"electrons_per_atom": 4.6, "centre_eV": -2.15, "lower_mark_eV": -5.0, "upper_mark_eV": -0.6}}, "shares_within_0.3_eV_of_the_valence_band_top_percent": {"Te 5p": 76, "Sb 5s": 15, "Ba 5d": 4, "Sb 5p": 3, "the rest": 2}, "shares_within_0.3_eV_of_the_conduction_band_bottom_percent": {"Sb 5p": 55, "Te 5p": 28, "Te 5s": 8, "Ba 5d": 3, "Sb 5s": 2, "the rest": 4}, "shares_of_the_highest_filled_state_percent": {"Te 5p": 77, "Sb 5s": 19, "Sb 5p": 1, "the rest": 2}, "shares_of_the_lowest_empty_state_percent": {"Sb 5p": 59, "Te 5p": 19, "Te 5s": 12, "Ba 5d": 3, "Sb 5s": 3, "the rest": 4}}, "ground_state": {"method": "r²SCAN+rVV10", "program": "our DFT code", "energy_above_hull_meV_per_atom": 67, "magnetic_order": "none"}, "notes_on_the_results": {"notes": ["Part of Sb 5p lies far down, among the s bands, which pull its lower mark down to −9.5 eV, and can pull its centre too, which comes out at −3.99 eV, so neither is given as a value.", "The highest energy at which Ba 5p holds most of the states is −13.23 eV, and the next band begins 0.30 eV above that."]}, "run_times": {"this_property": ["Our DFT code, r²SCAN+rVV10 single point with density of states, 2 runs (14 atoms, 147 k-points, 676-point k-mesh for the density of states): 50 to 69 s each on 16 vCPUs (AMD EPYC).", "Of these, the runs added for the analysis of the shells (methods run: r²SCAN+rVV10) used 13 vCPU-minutes.", "Of these, the runs added for the analysis of the band edges (methods run: r²SCAN+rVV10) used 18 vCPU-minutes.", "A calculation may also rest on runs that weren't added for it."]}}